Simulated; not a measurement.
{"formula": "SrCaMgBi2", "space_group": "Cmc2_1", "property": "spontaneous polarisation and its reversal", "method": {"name": "r²SCAN+rVV10, with a search for a non-polar structure from which the Berry phase could be followed, at 0 K", "program": "The DFT code, with our own scripts for that search", "known_error": "In our tests on eight crystals a second program repeated the reference's energy within about 4 meV per atom, but those references all had sound paths to their crystals, and lay less than 200 meV per atom above them."}, "notes": ["The reference was relaxed with its symmetry held, and is given with its own axes, origin and order of sites.", "References were sought only in the crystal's primitive cell. An antipolar order that needs a larger cell wasn't tried, and could lie far lower, even below the crystal.", "The values leave out spin–orbit coupling.", "The remaining notes are on the crystal's structure and ground state.", "The ground state's two gaps alone don't show whether spin–orbit coupling has inverted the bands.", "Without spin–orbit coupling, the gap in r²SCAN+rVV10 of a compound of Pb, Bi or Po can be far wider than the real one, as it is in PbTe and Bi₂Te₃.", "With spin–orbit coupling a gap in r²SCAN+rVV10 is usually too narrow, unless the bands are inverted, so it needn't be nearer the real one than the gap without."], "caution": "Some of these results are doubtful; see the notes after them.", "values": {"spontaneous_polarisation_μC_per_cm2": null, "switching_barrier_upper_bound_meV_per_atom": null, "polar_well_depth_upper_bound_meV_per_atom": 34.5, "ideal_switching_field_upper_bound_MV_per_cm": null, "reference_energy_above_the_crystal_meV_per_atom": 34.5, "reference_structure": {"space_group": "Cmcm", "cell": {"a": 4.916, "b": 18.215, "c": 7.139}, "sites": [["Sr", "4c", 0, 0.1983, 0.25], ["Ca", "4a", 0, 0, 0], ["Mg", "4c", 0, 0.4073, 0.25], ["Bi", "4c", 0, 0.5677, 0.25], ["Bi", "4c", 0, 0.8304, 0.25]]}}, "structure": {"cell": {"a": 4.798, "b": 18.331, "c": 7.412}, "sites": [["Sr", "4a", 0, 0.1978, 0], ["Ca", "4a", 0, 0.02, 0.2968], ["Mg", "4a", 0, 0.4035, 0.1245], ["Bi", "4a", 0, 0.1715, 0.5179], ["Bi", "4a", 0, 0.4371, 0.517]], "relaxed_in": "r²SCAN+rVV10", "starting_structure": "a guess, made by putting other elements into another crystal's structure, and relaxing or resizing it with learned potentials"}, "ground_state": {"method": "r²SCAN+rVV10", "program": "dft", "energy_above_hull_meV_per_atom": 0, "magnetic_order": "none"}, "notes_on_the_results": {"notes": ["No polarisation or barrier is given. The reference is a non-polar structure halfway to the reversed crystal, but it has no gap, or one under 0.15 eV, in r²SCAN+rVV10 (whose gaps are usually too narrow). Each atom is taken straight to a nearby place of its kind in the reversed copy, so routes on which a group turns far, and most on which layers slide, aren't tried.", "The search went on to far references, which take a large shear, or a shift of over 1.2 Å for some atom or 0.56 Å as a root mean square, but any that DFT was given couldn't be relaxed, or changed too far as it relaxed."]}, "run_times": {"this_property": ["r²SCAN+rVV10 relaxation, 5 runs (10 atoms): from 10 s (60 k-points, 6 steps) to 23 s (240 k-points, 8 steps) on 16 vCPUs, summing to 81 s.", "r²SCAN+rVV10 single point (10 atoms, 320 k-points): 15 s on 16 vCPUs (Intel Xeon).", "Together these used 26 vCPU-minutes."]}}